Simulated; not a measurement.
{"formula": "WO3", "space_group": "Pbcn", "property": "point defect", "of": {"defect": "Nd on W's site"}, "method": {"name": "HSE06 supercell at one k-point, with the atoms held where r²SCAN left them after a search in PBEsol, and corrected for its size, with the 4f electrons of Nd held in the core, as many as Nd³⁺ has", "program": "VASP 6.6.1, with our DFT code for the band gap and the permittivities, and pydefect 0.10.1 for the correction", "known_error": "This sort of defect wasn't checked systematically, but donors' levels deeper than 0.1 eV were 0.3 eV from measured ones on average, and anion vacancies' 0.5 eV; any level at which the 4f shell of Nd gains or loses an electron is missing, and so is any charge that needs one."}, "notes": ["Charges from −1 to −3 were calculated, in a supercell of 64 atoms whose images lie 10.5 Å apart. There, at one mean-value k-point, away from Γ, VASP relaxed seven defect structures with PBEsol, and then, with r²SCAN, the best at each charge that the defect held. A relaxation stops, often at its first step in the second functional, once it is predicted to gain under 4 meV more in the first or 8 meV in the second, and that gain is counted. One that runs out of steps may have up to 50 meV left. The size correction (after Kumagai and Oba) uses a static permittivity of 11 to over 200 by axis.", "The 4f electrons of Nd are held in the core, so any band edge, level or trapping that they would bring is left out.", "This Nd has no valence electron left to give once the defect's charge is −3, so at −1 the further holes are on the host's atoms, some of which may have formed a new bond. Only the nearest neighbours are listed, so longer bonds may be left out.", "In such a compound of W, HSE06's gap may be too wide as well as too narrow, and the levels' depths err with it.", "The remaining notes are on the crystal's structure and ground state.", "A measured crystal that otherwise matches it is reported with a distortion to a lower symmetry, which the calculated one lacks.", "The gap in r²SCAN is typically 20 to 30% too narrow, by our tests."], "caution": "Some of these results are doubtful; see the notes after them.", "values": {"host_band_gap_eV": 2.88, "stable_charges": null, "transition_levels": [{"charges": "0/-1", "above_valence_band_eV": null, "below_conduction_band_eV": null}, {"charges": "-1/-3", "above_valence_band_eV": 1.56, "below_conduction_band_eV": 1.32}]}, "structure": {"cell": {"a": 7.338, "b": 7.769, "c": 7.58}, "sites": [["W", "8d", 0.2482, 0.2181, 0.0279], ["O", "8d", 0.0004, 0.2206, 0.9655], ["O", "8d", 0.2144, 0.2424, 0.2594], ["O", "8d", 0.2181, 0.4948, 0.0122]], "relaxed_in": "r²SCAN", "starting_structure": "a calculated one from the Materials Project"}, "ground_state": {"method": "r²SCAN", "program": "our DFT code", "energy_above_hull_meV_per_atom": 0, "magnetic_order": "none"}, "notes_on_the_results": {"notes": ["VASP then ran HSE06 on four of the defect's structures and on the perfect cell, with the atoms held. Those are the states that were stable in r²SCAN or might become so, and the hybrid hasn't tested any other charge. The valence-band top is the perfect cell's highest level, moved by r²SCAN's step from its k-point to the true top, and the gap of 2.9 eV is HSE06's by our DFT code. These values leave out spin–orbit coupling, which narrows the ground state's gap by 0.07 eV.", "The study in r²SCAN has these doubts. No charge more positive than −1 was calculated. The defect may rearrange again to take more carriers, so which of those are stable isn't known. The hybrid ran only on its structures, so a level beside a charge of 0 isn't settled here either.", "As the Fermi level rises through the gap, the defect's charge seems to go from 0 to −1, then −3. (0/−1) isn't settled: at a charge of 0, its hole might trap itself in so polar a crystal, and no distortion that would trap it was calculated. (−1/−3) lies 1.56 eV above the valence-band top and 1.32 eV below the conduction-band bottom. It takes more than one electron at once (negative U), and there the charge −2 lies 0.35 eV higher. It isn't known whether the defect can turn positive.", "Counting from the valence-band top, the study from r²SCAN's energies, in the same gap, has (0/−1) not settled; (−1/−3) at 1.45 eV. Not all of that study's levels are settled.", "At a charge of −3, it has 6 O at 2.23 to 2.39 Å, where W had 6 O at 1.76 to 2.16 Å. At a charge of −1, it has 6 O at 2.23 to 2.36 Å, where W had 6 O at 1.76 to 2.16 Å, and one O atom has moved 1.0 Å away from the defect's site.", "At a charge of −1, HSE06 leaves a force of 1.2 eV/Å, net of any in the perfect cell, on an atom, so that state might gain up to some tenths of an eV by relaxing."]}, "run_times": {"this_property": ["Our DFT code, HSE06 single point (32 atoms, 3×3×3 k-mesh): 70 s on 16 vCPUs (AMD EPYC).", "Our DFT code, r²SCAN single point with band energies (32 atoms, 54 k-points, bands at 4 k-points): 9 s on 16 vCPUs (AMD EPYC).", "Our DFT code, r²SCAN DFPT Γ-point phonons, permittivity and Born charges with their ground state (32 atoms, 36 k-points, further k-points of its own for the field's response): 3.5 min on 16 vCPUs (AMD EPYC).", "Our DFT code, r²SCAN DFPT Γ-point phonons with their ground state (32 atoms, 128 k-points): 3.9 min on 16 vCPUs (AMD EPYC).", "pydefect, finite-size charge corrections, 23 runs: 2 to 8 s each on 4 vCPUs, summing to 84 s.", "Its runs, timed or not, include those on the perfect crystal, and the semilocal search for the defect's structures."]}}